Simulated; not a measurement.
{"formula": "Mg2HfCo9", "space_group": "R-3m", "property": "orbital make-up of the electronic states", "method": {"name": "r²SCAN, with Löwdin's projections of the states", "program": "our DFT code", "known_error": "In our tests on 61 crystals, our DFT code and VASP agreed within 0.05 eV on a centre and 1 point on a share nine times in ten, but another choice of orbitals often changes a share by 10 to 60% of itself, and typically moves a centre by 0.1 eV, or by 0.3 for an early metal's d and 0.7 for a metal's p."}, "notes": ["Our DFT code projects the states on free atoms' orbitals, made orthogonal by Löwdin's method, and our own script averages over energy, so counts and shares are approximate.", "A shell's centre is the mean energy of the middle 80% of its filled states, over all its element's atoms, and its marks are the means around their 10% and 90% points. Its count includes its share of the bonds, so a formally empty shell has one too.", "Energies are from the Fermi level, and states are counted down to −12 eV, or −17 for Hf 5d. A shell may have gaps between its marks, so its centre is a mean and needn't be a level. Weight in a distant band can pull a mark far out, and the centre too.", "Densities of states are of both spins, and are converged to about 5%, except beside narrow peaks and in dips. Those at the Fermi level are averaged over about 0.1 eV, so beside a steep edge they take in its tail.", "The rest of the states lies in shells that aren't named, such as most elements' outer s, or in no orbital, as between the atoms. Most metals' empty p shells aren't projected on, so their neighbours' counts and shares take in part of that weight.", "These states are calculated without spin–orbit coupling, which would split Hf 5d.", "The remaining notes are on the crystal's structure and ground state.", "r²SCAN puts the magnetic metals Cr, Fe and Co too low in energy beside many of their compounds, so one that has been made can seem unstable, most of all where that element is among its competing phases.", "r²SCAN can give a metal moments that are too large, or that the real one lacks, and can choose the wrong order."], "structure": {"cell": {"a": 4.79, "c": 23.43}, "sites": [["Mg", "6c", 0, 0, 0.1442], ["Hf", "3a", 0, 0, 0], ["Co", "3b", 0, 0, 0.5], ["Co", "6c", 0, 0, 0.3339], ["Co", "18h", 0.1651, 0.8349, 0.2498]], "relaxed_in": "r²SCAN", "starting_structure": "a calculated one from the Alexandria database"}, "values": {"filled_shells": {"Hf 5d": {"electrons_per_atom": 3.2, "centre_eV": -2.84, "lower_mark_eV": -5.3, "upper_mark_eV": -0.5}, "Co 3d": {"electrons_per_atom": 7.8, "centre_eV": -2.78, "lower_mark_eV": -4.7, "upper_mark_eV": -0.9}}, "states_at_the_fermi_level_per_eV_per_atom": 0.89, "mean_states_per_eV_per_atom_in_ranges_from_the_fermi_level": {"−1.5 to 0 eV": 0.83, "−0.3 to 0 eV": 0.86, "0 to 0.3 eV": 0.81, "0 to 1.5 eV": 0.99}, "shares_at_the_fermi_level_percent": {"Co 3d": 77, "Hf 5d": 8, "the rest": 15}, "states_at_the_fermi_level_per_eV_per_atom_of_its_element": {"Hf 5d": 0.84, "Co 3d": 0.92}}, "ground_state": {"method": "r²SCAN", "program": "our DFT code", "energy_above_hull_meV_per_atom": 52, "magnetic_order": "ferromagnetic"}, "notes_on_the_results": {"notes": ["Within 1.5 eV of the Fermi level the density of states, per eV and atom and averaged over about 0.1 eV, is highest (1.30) at +0.85 eV. It stays above half of that from −0.53 to +1.38 eV. Within 1.5 eV of the Fermi level it is lowest (0.47) at the upper end of that range."]}, "run_times": {"this_property": ["Our DFT code, r²SCAN single point with density of states (12 atoms, 9×9×9 k-mesh, 16×16×16 k-mesh for the density of states, spin-polarised): 2.8 min on 16 vCPUs (Intel Xeon)."]}}